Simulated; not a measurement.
{"formula": "MgWO4", "space_group": "P2/c", "property": "how the gap and the moments change with volume and pressure", "method": {"name": "a calculation under pressure, starting from the crystal as relaxed in PBE+U (U = 6.2 eV on W)", "program": "our DFT code", "run_in": "PBE+U", "as_run": ["Our DFT code calculated the response to pressure, in PBE+U."], "in_general": "The crystal is held at 2% less and more volume, or 1% if its gap is narrow, with its shape and atoms relaxed, in the ground state's own method and magnetic order. The gap is that method's own, and not a hybrid's. No slope counts where the two sides differ widely, as when another band edge or spin state takes over. Our DFT code or VASP gives each cell's forces, stress, moments and levels. Our DFT code relaxes the atoms, and our own scripts do so for VASP, whose stress they correct for its cutoff. They also choose the cells and take differences."}, "structure": {"cell": {"a": 4.739, "b": 5.743, "c": 4.986, "beta": 90.81}, "sites": [["Mg", "2e", 0, 0.1707, 0.25], ["W", "2f", 0.5, 0.6806, 0.25], ["O", "4g", 0.2426, 0.1248, 0.6004], ["O", "4g", 0.2859, 0.3921, 0.0638]], "relaxed_in": "PBE+U (U = 6.2 eV on W)", "starting_structure": "a measured one from the Crystallography Open Database"}, "values": {"gap's_slope_with_the_logarithm_of_the_volume_in_eV": -1.46, "gap's_slope_with_pressure_in_meV_per_GPa": 11.0, "least_direct_gap's_slope_with_the_logarithm_of_the_volume_in_eV": -1.4, "growth_of_the_moments_for_1%_more_volume_in_%": null, "bulk_modulus_under_hydrostatic_pressure_in_GPa": 133}, "notes_on_the_results": {"notes": ["Our DFT code calculated the response to pressure, in PBE+U.", "Under pressure: with 2% less and more volume (steps of 0.02 in ln V), and the shape and atoms relaxed, the pressure changes by +2.79 and −2.52 GPa, which is a bulk modulus of 133 GPa. Each 1% of volume changes a by 0.36%, b by 0.39% and c by 0.25%.", "The PBE+U gap changes by +30 meV when squeezed and by −29 meV when stretched, so dE/d ln V is −1.46 eV and dE/dP is 11.0 meV per GPa.", "The least direct gap changes by +28 meV when squeezed and by −27 meV when stretched, so its dE/d ln V is −1.40 eV and its dE/dP is 10.5 meV per GPa."]}, "run_times": {"this_calculation": ["Our DFT code, PBE+U relaxation in a fixed cell, 7 runs (12 atoms, 300 k-points): from 14 s (3 steps) to 98 s (7 steps) on 16 vCPUs (Intel Xeon), summing to 5.4 min.", "Our DFT code, PBE+U single point with band energies, 3 runs (12 atoms, 300 k-points, bands at 98 k-points): 14 to 15 s each on 4 vCPUs (Intel Xeon), summing to 44 s.", "Together these used 89 vCPU-minutes."]}}